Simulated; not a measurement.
{"formula": "Y3NiAl2", "space_group": "Pnma", "property": "relaxed structure and formation energy", "method": {"name": "r²SCAN", "program": "dft", "known_error": "On alloys and other crystals with few anions or none in our tests, it missed measured formation enthalpies by 0.05 eV per atom and volumes by 1.5% on average. Its competing phases and elements may have used any of our builds. Put on one zero, their energies agreed within 0.13 meV per atom in nine of ten, but about one magnetic run in fifty ended in another state."}, "notes": ["A learned potential took the relaxation's first steps, and DFT finished it. No distortion of lower symmetry was looked for, except any that an order of spins or orbitals brings, so the crystal may be unstable against one.", "The hull is built from a list of measured and predicted phases of these elements, in the same method. Most of those were relaxed by a learned potential and then loosely by DFT, which in a few left the potential's cell as it was.", "In our tests the cohesive energies of 22 transition metals missed by 0.4 eV per atom on average, and a compound carries its elements' errors in proportion.", "The states at the Fermi level are averaged over about 0.1 eV.", "A label such as Y1 counts that element's sites, in the structure's order.", "The formation energy is relative to hcp Y (ferromagnetic in r²SCAN, unlike the real metal; the moments lower that metal by about 40 meV per Y atom), ferromagnetic fcc Ni and fcc Al.", "Our list of phases has no other structure of this formula, so none was compared."], "caution": "Some of these results are doubtful; see the notes after them.", "values": {"formation_energy_eV_per_atom": -0.414, "energy_above_hull_meV_per_atom": 55, "cohesive_energy_eV_per_atom": 4.45, "band_gap_eV": 0.0, "states_at_fermi_level_per_eV_per_atom": 0.73, "unenhanced_sommerfeld_coefficient_mJ_per_K2_per_mol_of_atoms": 1.73, "density_g_per_cm3": 4.42, "volume_Å3_per_atom": 23.74, "magnetic_order": "ferromagnetic", "kind_of_order_is_decided_in_this_method": true, "net_moment_μB_per_formula_unit": 0.62, "dimensions_of_bonding": 3, "is_polar": false, "nearest_neighbours_Å": {"Ni–Al": 2.54, "Y–Ni": 2.83, "Y–Al": 2.98}, "neighbours": {"Y1": "1 Ni at 2.91 Å, 5 Al (2 at 3.00, 2 at 3.10 and 1 at 3.35 Å) and 2 Y at 3.77 Å", "Y2": "5 Al at 2.98 to 3.45 Å, 2 Ni at 2.99 Å and 3 Y (1 at 3.44 and 2 at 3.69 Å)", "Y3": "3 Ni (1 at 2.83 and 2 at 3.02 Å), 5 Al (1 at 3.03, 2 at 3.06 and 2 at 3.12 Å) and 6 Y at 3.44 to 3.90 Å", "Ni": "3 Al (1 at 2.54 and 2 at 2.56 Å) and 6 Y at 2.83 to 3.02 Å", "Al1": "1 Ni at 2.54 Å and 8 Y at 3.10 to 3.45 Å", "Al2": "2 Ni at 2.56 Å (117° apart) and 7 Y at 2.98 to 3.19 Å"}, "shortest_distances_of_other_pairs_Å": {"Al–Al": 3.92}, "lowest_mixture_of_other_formulas": [{"formula": "Y8NiAl3", "space_group": "P6_3mc", "share_of_atoms": 0.571, "formation_energy_eV_per_atom": -0.332, "structure_is_by_analogy": true}, {"formula": "YNiAl2", "space_group": "Cmcm", "share_of_atoms": 0.349, "formation_energy_eV_per_atom": -0.681, "structure_is_from": "the Materials Project"}, {"formula": "Y2Ni2Al", "space_group": "Immm", "share_of_atoms": 0.079, "formation_energy_eV_per_atom": -0.519, "structure_is_from": "the Materials Project"}], "energy_above_that_mixture_meV_per_atom": 55}, "structure": {"cell": {"a": 11.738, "b": 4.378, "c": 11.089}, "sites": [["Y", "4c", 0.0506, 0.25, 0.1277], ["Y", "4c", 0.2194, 0.25, 0.8113], ["Y", "4c", 0.3844, 0.25, 0.0673], ["Ni", "4c", 0.12, 0.25, 0.3798], ["Al", "4c", 0.2974, 0.25, 0.5112], ["Al", "4c", 0.4737, 0.25, 0.8114]], "relaxed_in": "r²SCAN", "before_relaxation": {"source": "a calculated one from the Alexandria database", "space_group": "Pnma", "cell": {"a": 11.714, "b": 4.408, "c": 11.044}, "sites": [["Y", "4c", 0.0504, 0.25, 0.1265], ["Y", "4c", 0.2183, 0.25, 0.8122], ["Y", "4c", 0.3842, 0.25, 0.0683], ["Ni", "4c", 0.1215, 0.25, 0.3792], ["Al", "4c", 0.2993, 0.25, 0.5129], ["Al", "4c", 0.4736, 0.25, 0.8101]]}}, "notes_on_the_results": {"notes": ["The relaxed crystal is itself among the listed phases, one from Alexandria.", "DFT often gives a metal weak moments that the real one lacks, so this one's may not be real."]}, "run_times": {"relaxation_and_ground_state": ["The learned potential PET-OMat, first guess at the structure, which DFT may not use (24 atoms): 13 s on 4 vCPUs (AMD EPYC).", "r²SCAN single point (24 atoms, 20 k-points, spin-polarised): 2.2 min on 4 vCPUs (Intel Xeon).", "r²SCAN single point, 14 runs: from 12 s (24 atoms, 72 k-points, light settings) to 79 s (24 atoms, 72 k-points, spin-polarised, light settings) on 16 vCPUs, summing to 8.3 min.", "r²SCAN relaxation, 3 runs (24 atoms): from 30 s (144 k-points, 5 steps) to 1.8 min (84 k-points, spin-polarised, 7 steps) on 16 vCPUs, summing to 2.8 min.", "r²SCAN single point with band energies (24 atoms, 144 k-points, bands at 94 k-points, spin-polarised): 70 s on 16 vCPUs (AMD EPYC).", "Together these used 3.5 vCPU-hours."]}}